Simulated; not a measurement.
{"formula": "BaCa2Si3O9", "space_group": "P-1", "property": "refractive index and optical absorption", "method": {"name": "r²SCAN by independent particles, moved to HSE06's gap, without excitons, local fields, phonons or spin–orbit coupling", "program": "dft", "known_error": "In our tests on 54 crystals with direct gaps over 1.2 eV, it missed the refractive index measured below the gap by 3% on average, while Abbe numbers were about a quarter too high, and absorption near the edge was often only half the measured."}, "notes": ["The onsets share the error of HSE06's gap. In our tests on 19 crystals other than halides to which it gave over 6 eV, HSE06 missed the measured gap, mostly an edge of absorption, by 0.65 eV on average, and was usually too narrow.", "The remaining notes are on the crystal's structure and ground state.", "The gap in r²SCAN is typically 20 to 30% too narrow, by our tests."], "values": {"refractive_index_at_long_wavelengths": 1.68, "electronic_permittivity": 2.81, "refractive_index_at_589_nm": 1.69, "refractive_index_at_589_nm_by_polarisation": {"at 36° from b": 1.69, "at 37° from c": 1.69, "at 37° from a": 1.7}, "birefringence_at_long_wavelengths": 0.01, "birefringence_at_589_nm": 0.011, "abbe_number": 67, "onset_of_direct_absorption_at_1_per_μm_eV": 7.38, "onset_above_band_gap_eV": 0.87, "onset_of_direct_absorption_at_10_per_μm_eV": 8.12, "direct_absorption_at_589_nm_per_μm": 0, "efficiency_of_an_ideal_solar_cell_0.5_μm_thick_by_direct_absorption_percent": 0.0}, "measured": ["Measured: refractive index 1.684 (walstromite, at 589 nm, middle principal value).", "Measured: refractive index 1.668 (single crystal, at 589 nm, along c)."], "structure": {"cell": {"a": 6.693, "b": 6.759, "c": 9.622, "alpha": 88.28, "beta": 69.79, "gamma": 77.73}, "sites": [["Ba", "2i", 0.1691, 0.4515, 0.1514], ["Ca", "2i", 0.2261, 0.9379, 0.8277], ["Ca", "2i", 0.2749, 0.2208, 0.4891], ["Si", "2i", 0.2306, 0.7351, 0.4809], ["Si", "2i", 0.2917, 0.9413, 0.1951], ["Si", "2i", 0.3766, 0.4036, 0.7764], ["O", "2i", 0.0385, 0.6407, 0.5866], ["O", "2i", 0.138, 0.8618, 0.3548], ["O", "2i", 0.1534, 0.0087, 0.0892], ["O", "2i", 0.2275, 0.601, 0.8755], ["O", "2i", 0.2337, 0.2669, 0.7366], ["O", "2i", 0.337, 0.8729, 0.5557], ["O", "2i", 0.4001, 0.1134, 0.2328], ["O", "2i", 0.4252, 0.5454, 0.3722], ["O", "2i", 0.4826, 0.7298, 0.1242]], "relaxed_in": "r²SCAN", "starting_structure": "a measured one from the Crystallography Open Database"}, "ground_state": {"method": "r²SCAN", "program": "dft", "energy_above_hull_meV_per_atom": 0, "magnetic_order": "none"}, "notes_on_the_results": {"notes": ["Every transition is moved up by 1.02 eV, which makes the least direct gap 6.51 eV, as in HSE06. That is also its band gap.", "The transition across r²SCAN's least direct gap, at Γ, is weak: its Kane energy 2|p|²/m is 0.13 eV, as a mean over polarisations. The first transition at that point whose mean Kane energy is 1 eV or more lies 0.96 eV higher.", "Direct absorption that is under 1 per μm, but can still matter in a thick piece, begins at the least direct gap of 6.51 eV.", "Some polarisation reaches 1 per μm at 7.27 eV, and at 7.47 eV all of them do, a spread of 0.20 eV. The first polarisation lies at 24° from b and the last at 27° from c, 81° apart.", "Up to 14 eV, the mean ε₂, smoothed, has a peak of 3.7 at 10.1 eV."]}, "run_times": {"this_property": ["HSE06 single point with band energies (30 atoms, 18 k-points, bands at 3 k-points): 29 s on 16 vCPUs (AMD EPYC).", "r²SCAN single point with independent-particle optics, 2 runs (30 atoms, 48 k-points): 14 s (1 k-point for the optics, 86 empty bands) and 7.7 min (117 empty bands) on 16 vCPUs (AMD EPYC).", "Together these used 2.2 vCPU-hours."]}}